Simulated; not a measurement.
{"subject": "Diffusion of P along the Σ5 (310)[001] symmetric tilt boundary of Al (fcc)", "series": ["Solutes and the host's own atoms diffusing along the Σ5 (310)[001] symmetric tilt boundary of Al (fcc), in which the moving element changes", "Diffusion of P along grain boundaries of Al (fcc), in which the boundary changes", "Diffusion of P along the Σ5 (310)[001] symmetric tilt boundary of metals, in which the host changes"], "method": "Plane-wave PAW r²SCAN, at a cutoff of 300 eV, with no spin–orbit coupling, zero-point energy, tunnelling or entropy. The periodic cell has 176 sites and one defect, 10.2 Å from its images. Its size is fixed, as are the atoms at its second boundary, 14.3 Å away. The perfect crystal's cell has 108 sites, and meshes that are about as dense. A learned potential proposed the defect's forms and the hops between them, some of several atoms at once, within about 4.5 Å of the boundary. An optimiser of ours then relaxed on r²SCAN's forces the forms that might be lowest, and the forms and saddles of the lowest routes, aiming at 0.03 eV/Å, on 4 k-points and with a Gaussian smearing of 0.25 eV. Those runs had no spin. It passed by those of the host's hops that the potential, corrected by the case's DFT results, put about 0.3 eV or more under their route's top. Hops in which atoms pass from site to site in a ring round the cell were left out. Each relaxed hop was traced from end to end, in steps that move no atom by more than about 1 Å, so a short one may have no points but its ends and its top. No frequencies were calculated. Each energy is a single point on 19 k-points, with a search for lower electronic states, extrapolated from a smearing of 0.15 eV. There the program solves a few k-points and interpolates to the rest, and the search's trials take a coarser mesh. The other methods are such single points on r²SCAN's deciding structures, on 19 k-points, scaled to their own volume of Al: PBEsol (300 eV, lengths × 1.0048) and RPBE (300 eV, lengths × 1.0177). Lengths, charges and moments are r²SCAN's. A route is a chain of hops that carries P on without end, at least partly along the named direction, and its migration barrier is its highest point over that defect's lowest form. A guest and its vacancy or extra atom travel together, within about half the cell's width, so routes on which they part are left out. Each activation energy counts from the lowest state in its own cell, so where the boundary binds the mover it can have a higher one than the crystal and still carry more. An activation energy adds the cost of forming that defect from the lowest state of P in the same cell, with the host's atoms taken from or given to the perfect crystal.", "known_errors": "In random cases without a gap, a second search, twice as hard and on another potential, changed the easiest direction's value by 0.03 eV on average (2% of the mean value), and by over 0.1 eV in 4 of 32, and the other direction's by 0.02 eV on average (1% of the mean value), and by over 0.1 eV in 3 of 32. In tests, mostly of metals' grain boundaries, a new search in a cell of about twice the area changed the easiest direction's value by 0.15 eV on average (8% of the mean value), and by over 0.1 eV in 7 of 12, and the other direction's by 0.13 eV on average (6% of the mean value), and by over 0.1 eV in 3 of 11. One ordered boundary or interface at 0 K isn't a real one, which is more disordered and has many routes.", "lab_check": "This sort missed its lab check, of activation energies in metals. Differences between guests in one metal were off by 0.41 eV, or 148% of their measured size. Differences between metals' self-diffusion were off by 0.50 eV, or 54% of their measured size. Most guests' measurements are of the triple product, which includes segregation, and were compared with the route's top over the guest in the perfect crystal. The median of three of our higher-energy boundaries stood for a polycrystal. Each was taken in its easiest direction, though a real polycrystal needs the harder ones too.", "clean_boundary": {"method": "r²SCAN", "crystal": "fcc", "sigma": 5, "disorientation_deg": 36.87, "energy_J_m2": 0.631, "excess_volume_A": 0.43, "work_of_separation_J_m2": 1.7, "roomiest_hole_radius_A": 2.3, "roomiest_hole_radius_in_the_bulk_A": 2.0, "repeat_in_coincidence_cells": 1, "found_by": "A search of 11,416 trials on interatomic potentials, ranked by the learned PET-MAD, varied the grains' slide, the boundary's number of atoms and its repeat, at the crystal's composition. r²SCAN relaxed the lowest candidates, and this is the lowest of those that ended soundly, or the simplest that ties with it."}, "in_the_perfect_crystal": [{"defect": "P on a site", "searched": {"PET-MAD": {"starts": 5, "forms": 1}, "r²SCAN": {"forms": 1}}, "forms": [{"form": "A", "P": {"neighbours_A": {"Al": [2.76, 2.77, 2.79, 2.79, 2.8, 2.81, 2.81, 2.83, 2.84, 2.84, 2.87, 2.87]}, "next_atom_beyond_those_A": 3.94, "Voronoi_volume_A3": 15.8, "from_the_nearest_Al_site_A": 0.06}, "over_the_lowest_form_eV": {"r²SCAN": 0.0}}], "lowest_form_over_the_lowest_state_of_P_here_eV": {"r²SCAN": 0.0, "PBEsol": 0.0, "RPBE": 0.0}}, {"defect": "P in place of Al, with one Al vacancy", "searched": {"PET-MAD": {"starts": 22, "forms": 9, "paths": 57}, "r²SCAN": {"forms": 1, "paths": 2, "further_tops_looked_at": 2}}, "forms": [{"form": "A", "P": {"neighbours_A": {"Al": [2.63, 2.63, 2.63, 2.64, 2.83, 2.84, 2.97, 2.97, 2.97, 2.98, 3.12]}, "next_atom_beyond_those_A": 3.78, "Voronoi_volume_A3": 17.3, "from_the_nearest_Al_site_A": 0.31}, "emptiest_Al_site_before_it_was_emptied": {"neighbours_A": {"Al": [2.82, 2.82, 2.82, 2.82, 2.82, 2.82, 2.82, 2.82, 2.82, 2.82, 2.82, 2.82]}, "next_atom_beyond_those_A": 3.99, "Voronoi_volume_A3": 15.9}, "nearest_atom_to_that_site_now_A": 2.52, "P_to_that_A": 2.52, "over_the_lowest_form_eV": {"r²SCAN": 0.0}}], "lowest_form_over_the_lowest_state_of_P_here_eV": {"r²SCAN": 0.54, "PBEsol": 0.62, "RPBE": 0.48}, "main_hops": [{"hop": 1, "between_forms": ["A", "A"], "atoms_that_move_A": [["P", 2.21]], "P_at_the_top": {"neighbours_A": {"Al": [2.43, 2.43, 2.54, 2.55, 2.83, 2.84]}, "next_atom_beyond_those_A": 3.37, "Voronoi_volume_A3": 19.1}, "top_over_its_two_ends_eV": {"r²SCAN": [0.23, 0.23]}, "top_over_the_lowest_form_eV": {"r²SCAN": 0.23}}, {"hop": 2, "between_forms": ["A", "A"], "atoms_that_move_A": [["Al", 2.69]], "Al_at_the_top": {"neighbours_A": {"P": [2.48], "Al": [2.59, 2.61, 2.69]}, "next_atom_beyond_those_A": 2.99, "Voronoi_volume_A3": 20.1}, "top_over_its_two_ends_eV": {"r²SCAN": [0.69, 0.69]}, "top_over_the_lowest_form_eV": {"r²SCAN": 0.69}}], "lowest_route_in_any_direction": {"hops_in_a_repeat": 4, "repeat_A": 2.83, "highest_hop": 2, "migration_barrier_eV": {"r²SCAN": 0.69, "PBEsol": 0.53, "RPBE": 0.53}}}, {"defect": "P as an interstitial, or on a site beside an interstitial Al atom", "searched": {"PET-MAD": {"starts": 46, "forms": 3, "paths": 93}, "r²SCAN": {"forms": 1, "paths": 10, "further_tops_looked_at": 21}}, "forms": [{"form": "A", "P": {"neighbours_A": {"Al": [2.22, 2.35, 2.36, 2.37, 2.38]}, "next_atom_beyond_those_A": 2.76, "Voronoi_volume_A3": 13.2, "from_the_nearest_Al_site_A": 1.33}, "host_atoms_well_off_their_sites": 1, "over_the_lowest_form_eV": {"r²SCAN": 0.0}}], "lowest_form_over_the_lowest_state_of_P_here_eV": {"r²SCAN": 1.78, "PBEsol": 1.51, "RPBE": 1.32}, "main_hops": [{"hop": 1, "between_forms": ["A", "A"], "atoms_that_move_A": [["P", 2.82], ["Al", 0.85], ["Al", 0.85]], "P_at_the_top": {"neighbours_A": {"Al": [2.22, 2.22, 2.23, 2.27]}, "next_atom_beyond_those_A": 3.18, "Voronoi_volume_A3": 14.5}, "top_over_its_two_ends_eV": {"r²SCAN": [0.26, 0.26]}, "top_over_the_lowest_form_eV": {"r²SCAN": 0.26}}], "lowest_route_in_any_direction": {"hops_in_a_repeat": 1, "repeat_A": 2.83, "highest_hop": 1, "migration_barrier_eV": {"r²SCAN": 0.26, "PBEsol": 0.24, "RPBE": 0.18}}}], "at_the_boundary": [{"defect": "P on a site", "searched": {"PET-MAD": {"starts": 24, "forms": 10}, "r²SCAN": {"forms": 6}}, "forms": [{"form": "A", "P": {"height_A": 1.48, "neighbours_A": {"Al": [2.51, 2.54, 2.56, 2.59, 2.65, 2.81, 2.88, 3.08, 3.16, 3.21]}, "next_atom_beyond_those_A": 3.65, "Voronoi_volume_A3": 16.5, "from_the_nearest_Al_site_A": 0.22}, "over_the_lowest_form_eV": {"r²SCAN": 0.0}}], "lowest_form_over_the_lowest_state_of_P_here_eV": {"r²SCAN": 0.0, "PBEsol": 0.0, "RPBE": 0.0}}, {"defect": "P in place of Al, with one Al vacancy", "searched": {"PET-MAD": {"starts": 175, "forms": 189, "paths": 870}, "r²SCAN": {"forms": 20, "paths": 20, "further_tops_looked_at": 55}}, "forms": [{"form": "A", "P": {"height_A": 1.04, "neighbours_A": {"Al": [2.47, 2.54, 2.57, 2.57, 2.62, 2.62]}, "next_atom_beyond_those_A": 3.58, "Voronoi_volume_A3": 18.6, "from_the_nearest_Al_site_A": 1.36}, "emptiest_Al_site_before_it_was_emptied": {"height_A": 2.37, "neighbours_A": {"Al": [2.71, 2.73, 2.81, 2.81, 2.81, 2.81, 2.85, 2.85, 2.86, 2.87, 3.18, 3.18]}, "next_atom_beyond_those_A": 3.99, "Voronoi_volume_A3": 16.6}, "nearest_atom_to_that_site_now_A": 1.76, "P_to_that_A": 1.76, "over_the_lowest_form_eV": {"r²SCAN": 0.0}}, {"form": "B", "P": {"height_A": 1.72, "neighbours_A": {"Al": [2.45, 2.51, 2.51, 2.64, 2.65, 2.75, 2.89, 3.12]}, "next_atom_beyond_those_A": 3.55, "Voronoi_volume_A3": 16.7, "from_the_nearest_Al_site_A": 1.3}, "emptiest_Al_site_before_it_was_emptied": {"height_A": 0.0, "neighbours_A": {"Al": [2.73, 2.73, 2.74, 2.74, 2.74, 2.74, 2.79, 2.79, 2.87, 2.87]}, "next_atom_beyond_those_A": 3.9, "Voronoi_volume_A3": 16.3}, "nearest_atom_to_that_site_now_A": 2.14, "P_to_that_A": 2.32, "host_atoms_well_off_their_sites": 3, "over_the_lowest_form_eV": {"r²SCAN": 0.47}}, {"form": "C", "P": {"height_A": 0.89, "neighbours_A": {"Al": [2.38, 2.44, 2.52, 2.57, 2.73, 2.81, 2.89]}, "next_atom_beyond_those_A": 3.52, "Voronoi_volume_A3": 17.1, "from_the_nearest_Al_site_A": 1.2}, "emptiest_Al_site_before_it_was_emptied": {"height_A": 1.29, "neighbours_A": {"Al": [2.57, 2.71, 2.73, 2.73, 2.77, 2.79, 2.83, 2.83, 2.97, 2.97]}, "next_atom_beyond_those_A": 3.87, "Voronoi_volume_A3": 16.9}, "nearest_atom_to_that_site_now_A": 2.27, "P_to_that_A": 4.73, "over_the_lowest_form_eV": {"r²SCAN": 0.5}}, {"form": "D", "P": {"height_A": 1.0, "neighbours_A": {"Al": [2.48, 2.55, 2.63, 2.66, 2.7, 2.79, 3.0]}, "next_atom_beyond_those_A": 3.53, "Voronoi_volume_A3": 19.7, "from_the_nearest_Al_site_A": 1.0}, "emptiest_Al_site_before_it_was_emptied": {"height_A": 2.37, "neighbours_A": {"Al": [2.71, 2.73, 2.81, 2.81, 2.81, 2.81, 2.85, 2.85, 2.86, 2.87, 3.18, 3.18]}, "next_atom_beyond_those_A": 3.99, "Voronoi_volume_A3": 16.6}, "nearest_atom_to_that_site_now_A": 2.43, "P_to_that_A": 2.43, "over_the_lowest_form_eV": {"r²SCAN": 0.58}}, {"form": "E", "P": {"height_A": 0.01, "neighbours_A": {"Al": [2.42, 2.42, 2.49, 2.51, 2.59, 2.76, 2.95]}, "next_atom_beyond_those_A": 3.15, "Voronoi_volume_A3": 16.4, "from_the_nearest_Al_site_A": 2.29}, "emptiest_Al_site_before_it_was_emptied": {"height_A": 1.29, "neighbours_A": {"Al": [2.57, 2.71, 2.73, 2.73, 2.77, 2.79, 2.83, 2.83, 2.97, 2.97]}, "next_atom_beyond_those_A": 3.87, "Voronoi_volume_A3": 16.9}, "nearest_atom_to_that_site_now_A": 2.33, "P_to_that_A": 2.52, "over_the_lowest_form_eV": {"r²SCAN": 0.58}}, {"form": "F", "P": {"height_A": 0.02, "neighbours_A": {"Al": [2.4, 2.48, 2.51, 2.53, 2.57]}, "next_atom_beyond_those_A": 3.08, "Voronoi_volume_A3": 17.1, "from_the_nearest_Al_site_A": 0.81}, "emptiest_Al_site_before_it_was_emptied": {"height_A": 1.29, "neighbours_A": {"Al": [2.57, 2.71, 2.73, 2.73, 2.77, 2.79, 2.83, 2.83, 2.97, 2.97]}, "next_atom_beyond_those_A": 3.87, "Voronoi_volume_A3": 16.9}, "nearest_atom_to_that_site_now_A": 1.7, "P_to_that_A": 3.39, "host_atoms_well_off_their_sites": 3, "over_the_lowest_form_eV": {"r²SCAN": 0.72}}, {"form": "G", "P": {"height_A": 0.97, "neighbours_A": {"Al": [2.46, 2.56, 2.59, 2.65, 2.66, 2.76]}, "next_atom_beyond_those_A": 3.15, "Voronoi_volume_A3": 20.0, "from_the_nearest_Al_site_A": 0.98}, "emptiest_Al_site_before_it_was_emptied": {"height_A": 0.0, "neighbours_A": {"Al": [2.73, 2.73, 2.74, 2.74, 2.74, 2.74, 2.79, 2.79, 2.87, 2.87]}, "next_atom_beyond_those_A": 3.9, "Voronoi_volume_A3": 16.3}, "nearest_atom_to_that_site_now_A": 2.6, "P_to_that_A": 3.05, "over_the_lowest_form_eV": {"r²SCAN": 0.75}}], "lowest_form_over_the_lowest_state_of_P_here_eV": {"r²SCAN": 0.1, "PBEsol": 0.3, "RPBE": 0.14}, "main_hops": [{"hop": 1, "between_forms": ["one that isn't listed", "one that isn't listed"], "atoms_that_move_A": [["Al", 1.95], ["P", 0.96]], "P_at_the_top": {"height_A": 0.81, "neighbours_A": {"Al": [2.37, 2.39, 2.42, 2.7, 2.72]}, "next_atom_beyond_those_A": 3.26, "Voronoi_volume_A3": 18.9}, "top_over_the_lowest_form_eV": {"r²SCAN": 0.62}}, {"hop": 2, "between_forms": ["one that isn't listed", "C"], "atoms_that_move_A": [["Al", 2.79], ["P", 1.65]], "P_at_the_top": {"height_A": 0.55, "neighbours_A": {"Al": [2.42, 2.51, 2.57, 2.57, 2.62]}, "next_atom_beyond_those_A": 3.42, "Voronoi_volume_A3": 19.2}, "top_over_the_lowest_form_eV": {"r²SCAN": 0.68}}, {"hop": 3, "between_forms": ["E", "C"], "atoms_that_move_A": [["P", 2.7]], "P_at_the_top": {"height_A": 0.5, "neighbours_A": {"Al": [2.4, 2.47, 2.5, 2.51, 2.52]}, "next_atom_beyond_those_A": 2.84, "Voronoi_volume_A3": 17.1}, "top_over_its_two_ends_eV": {"r²SCAN": [0.1, 0.18]}, "top_over_the_lowest_form_eV": {"r²SCAN": 0.68}}, {"hop": 4, "between_forms": ["B", "F"], "atoms_that_move_A": [["P", 1.9]], "P_at_the_top": {"height_A": 0.6, "neighbours_A": {"Al": [2.36, 2.39, 2.5, 2.62, 2.82]}, "next_atom_beyond_those_A": 3.33, "Voronoi_volume_A3": 18.6}, "top": "A saddle that converged only to 0.06 eV/Å.", "top_over_its_two_ends_eV": {"r²SCAN": [0.4, 0.14]}, "top_over_the_lowest_form_eV": {"r²SCAN": 0.86}}, {"hop": 5, "between_forms": ["D", "G"], "atoms_that_move_A": [["Al", 2.54]], "Al_at_the_top": {"height_A": 1.24, "neighbours_A": {"P": [2.46], "Al": [2.63, 2.65, 2.75, 2.89, 3.17]}, "next_atom_beyond_those_A": 3.34, "Voronoi_volume_A3": 20.7}, "top_over_its_two_ends_eV": {"r²SCAN": [0.61, 0.44]}, "top_over_the_lowest_form_eV": {"r²SCAN": 1.19}}], "lowest_route_along_[001]": {"hops_in_a_repeat": 11, "repeat_A": {"[001]": 4.0, "[1-30]": 0.0}, "highest_hop": 3, "migration_barrier_eV": {"r²SCAN": 0.68, "PBEsol": 0.6, "RPBE": 0.56}}, "lowest_route_along_[1-30]": {"hops_in_a_repeat": 16, "repeat_A": {"[001]": 0.0, "[1-30]": 6.32}, "highest_hop": 5}}, {"defect": "P as an interstitial, or on a site beside an interstitial Al atom", "searched": {"PET-MAD": {"starts": 134, "forms": 46, "paths": 448}, "r²SCAN": {"forms": 8, "paths": 6, "further_tops_looked_at": 11}}, "forms": [{"form": "A", "P": {"height_A": 0.01, "neighbours_A": {"Al": [2.45, 2.47, 2.51, 2.54, 2.54, 2.55, 2.56]}, "next_atom_beyond_those_A": 2.95, "Voronoi_volume_A3": 13.7, "from_the_nearest_Al_site_A": 2.2}, "over_the_lowest_form_eV": {"r²SCAN": 0.0}}, {"form": "B", "P": {"height_A": 1.29, "neighbours_A": {"Al": [2.42, 2.44, 2.5, 2.5, 2.56, 2.57]}, "next_atom_beyond_those_A": 3.05, "Voronoi_volume_A3": 15.7, "from_the_nearest_Al_site_A": 1.25}, "Al_atom_farthest_off_a_site": {"height_A": 0.53, "neighbours_A": {"P": [2.44], "Al": [2.63, 2.63, 2.75, 2.78, 2.8, 2.8, 2.8, 2.81, 2.81]}, "next_atom_beyond_those_A": 3.8, "Voronoi_volume_A3": 15.6, "from_the_nearest_Al_site_A": 1.73}, "P_to_that_A": 2.44, "host_atoms_well_off_their_sites": 1, "over_the_lowest_form_eV": {"r²SCAN": 0.01}}, {"form": "C", "P": {"height_A": 0.97, "neighbours_A": {"Al": [2.44, 2.47, 2.53, 2.53, 2.53, 2.62]}, "next_atom_beyond_those_A": 3.13, "Voronoi_volume_A3": 16.2, "from_the_nearest_Al_site_A": 1.07}, "Al_atom_farthest_off_a_site": {"height_A": 0.6, "neighbours_A": {"P": [2.53], "Al": [2.55, 2.58, 2.6, 2.68, 2.78, 2.86, 3.0, 3.06]}, "next_atom_beyond_those_A": 3.25, "Voronoi_volume_A3": 16.1, "from_the_nearest_Al_site_A": 1.66}, "P_to_that_A": 2.53, "host_atoms_well_off_their_sites": 1, "over_the_lowest_form_eV": {"r²SCAN": 0.03}}, {"form": "D", "P": {"height_A": 0.01, "neighbours_A": {"Al": [2.39, 2.4, 2.41, 2.42, 2.44]}, "next_atom_beyond_those_A": 3.24, "Voronoi_volume_A3": 16.0, "from_the_nearest_Al_site_A": 1.23}, "host_atoms_well_off_their_sites": 1, "over_the_lowest_form_eV": {"r²SCAN": 0.11}}, {"form": "E", "P": {"height_A": 0.01, "neighbours_A": {"Al": [2.42, 2.45, 2.46, 2.46, 2.75, 2.78]}, "next_atom_beyond_those_A": 3.22, "Voronoi_volume_A3": 16.2, "from_the_nearest_Al_site_A": 0.82}, "Al_atom_farthest_off_a_site": {"height_A": 0.02, "neighbours_A": {"Al": [2.6, 2.6, 2.62, 2.62, 2.64, 2.65, 2.66, 2.95, 3.02, 3.05, 3.11]}, "next_atom_beyond_those_A": 4.12, "Voronoi_volume_A3": 15.2, "from_the_nearest_Al_site_A": 1.96}, "P_to_that_A": 4.59, "host_atoms_well_off_their_sites": 1, "over_the_lowest_form_eV": {"r²SCAN": 0.44}}], "lowest_form_over_the_lowest_state_of_P_here_eV": {"r²SCAN": 0.11, "PBEsol": 0.0, "RPBE": 0.04}, "main_hops": [{"hop": 1, "between_forms": ["C", "C"], "atoms_that_move_A": [["Al", 2.42], ["Al", 2.42], ["P", 1.9]], "P_at_the_top": {"height_A": 1.69, "neighbours_A": {"Al": [2.47, 2.48, 2.52, 2.56, 2.58, 2.58, 2.72]}, "next_atom_beyond_those_A": 3.08, "Voronoi_volume_A3": 15.1}, "top_over_its_two_ends_eV": {"r²SCAN": [0.37, 0.37]}, "top_over_the_lowest_form_eV": {"r²SCAN": 0.4}}, {"hop": 2, "between_forms": ["E", "D"], "atoms_that_move_A": [["Al", 1.95], ["Al", 1.95], ["P", 1.35], ["Al", 0.99]], "P_at_the_top": {"height_A": 0.01, "neighbours_A": {"Al": [2.36, 2.4, 2.4, 2.4, 2.73, 2.92, 2.94]}, "next_atom_beyond_those_A": 3.44, "Voronoi_volume_A3": 15.9}, "top_over_its_two_ends_eV": {"r²SCAN": [0.13, 0.46]}, "top_over_the_lowest_form_eV": {"r²SCAN": 0.57}}, {"hop": 3, "between_forms": ["E", "A"], "atoms_that_move_A": [["P", 2.73], ["Al", 1.98], ["Al", 1.96]], "P_at_the_top": {"height_A": 0.04, "neighbours_A": {"Al": [2.34, 2.36, 2.37, 2.41, 2.42]}, "next_atom_beyond_those_A": 3.15, "Voronoi_volume_A3": 15.5}, "top_over_its_two_ends_eV": {"r²SCAN": [0.23, 0.67]}, "top_over_the_lowest_form_eV": {"r²SCAN": 0.67}}], "lowest_route_along_[001]": {"hops_in_a_repeat": 2, "repeat_A": {"[001]": 4.0, "[1-30]": 0.0}, "highest_hop": 1, "migration_barrier_eV": {"r²SCAN": 0.4, "PBEsol": 0.34, "RPBE": 0.29}}, "lowest_route_along_[1-30]": {"hops_in_a_repeat": 4, "repeat_A": {"[001]": 0.0, "[1-30]": 6.32}, "highest_hop": 3, "migration_barrier_eV": {"r²SCAN": 0.67, "PBEsol": 0.66, "RPBE": 0.51}}}], "result": {"in the perfect crystal": {"carried_in_r²SCAN_by": "P in place of Al, with one Al vacancy", "activation_energy_eV": {"r²SCAN": 1.23, "PBEsol": 1.15, "RPBE": 1.01}}, "along [001]": {"carried_in_r²SCAN_by": "P as an interstitial, or on a site beside an interstitial Al atom", "activation_energy_eV": {"r²SCAN": 0.51, "PBEsol": 0.34, "RPBE": 0.33}}, "along [1-30]": {"carried_in_r²SCAN_by": "P as an interstitial, or on a site beside an interstitial Al atom", "activation_energy_eV": {"r²SCAN": 0.78, "PBEsol": 0.66, "RPBE": 0.55}}, "segregation_energy_eV_negative_if_bound": {"r²SCAN": -0.57, "PBEsol": -0.41, "RPBE": -0.43}, "easiest_top_over_the_lowest_state_in_the_perfect_crystal_eV": {"r²SCAN": -0.06, "PBEsol": -0.07, "RPBE": -0.1}, "easiest_direction_less_the_perfect_crystal_eV": {"r²SCAN": -0.72, "PBEsol": -0.81, "RPBE": -0.68}, "agreement": "The methods agree on the sign. In r²SCAN, PBEsol and RPBE the activation energy is lower along the boundary. They span 0.13 eV, or 16% of the largest.", "with_the_segregation_energy_counted": {"about": "That difference plus the segregation energy is the change in the activation energy of the flux of P, while it's dilute and in equilibrium with the perfect crystal. A strongly bound one soon fills its sites, and then gains less.", "easiest_direction_less_the_perfect_crystal_eV": {"r²SCAN": -1.29, "PBEsol": -1.22, "RPBE": -1.11}, "agreement": "The methods agree on the sign. In r²SCAN, PBEsol and RPBE that flux has a lower activation energy along the boundary. They span 0.18 eV, or 14% of the largest."}, "log10_rates": {"about": "The common logarithm of (kT/h) exp(−E/kT), per second, with that activation energy as E. The prefactor is assumed, and entropies and correlation are left out, so it may be off by a few powers of ten.", "at_100_C": {"easiest direction": {"r²SCAN": 6.0, "PBEsol": 8.3, "RPBE": 8.4, "spread": 2.4}, "perfect crystal": {"r²SCAN": -3.7, "PBEsol": -2.6, "RPBE": -0.8, "spread": 2.9}}, "at_400_C": {"easiest direction": {"r²SCAN": 9.3, "PBEsol": 10.6, "RPBE": 10.7, "spread": 1.4}, "perfect crystal": {"r²SCAN": 3.9, "PBEsol": 4.5, "RPBE": 5.6, "spread": 1.7}}}}, "structures": {"of": "P as an interstitial, or on a site beside an interstitial Al atom, at the boundary, relaxed in r²SCAN", "cell_A": [[7.9893, 6.3161, 0.0], [-7.9893, 6.3161, 0.0], [0.0, 0.0, 28.652]], "boundary_at_z_A": 14.33, "symbols": "Al Al Al Al Al Al Al Al Al Al Al Al Al Al Al Al Al Al Al Al Al Al Al Al Al Al Al Al Al Al Al Al Al Al Al Al Al Al Al Al Al Al Al Al Al Al Al Al Al Al Al Al Al Al Al Al Al Al Al Al Al Al Al Al Al Al Al Al Al Al Al Al Al Al Al Al Al Al Al Al Al Al Al Al Al Al Al Al Al Al Al Al Al Al Al Al Al Al Al Al Al Al Al Al Al Al Al Al Al Al Al Al Al Al Al Al Al Al Al Al Al Al Al Al Al Al Al Al Al Al Al Al Al Al Al Al Al Al Al Al Al Al Al Al Al Al Al Al Al Al Al Al Al Al Al Al Al Al Al Al Al Al Al Al Al Al Al Al Al Al Al Al Al Al Al Al P", "lowest_form_A": [[-1.0, 7.19, 0.0], [-3.0, 9.24, 0.0], [-3.0, 11.72, 1.29], [-1.0, 9.78, 1.79], [-1.0, 9.78, 26.86], [-3.0, 11.72, 27.37], [3.0, 0.87, 0.0], [1.0, 2.93, 0.0], [1.0, 5.41, 1.29], [3.0, 3.46, 1.79], [3.0, 3.46, 26.86], [1.0, 5.41, 27.37], [3.0, 7.19, 0.0], [1.0, 9.24, 0.0], [1.0, 11.72, 1.29], [3.0, 9.78, 1.79], [3.0, 9.78, 26.86], [1.0, 11.72, 27.37], [6.99, 7.19, 0.0], [4.99, 9.24, 0.0], [4.99, 11.72, 1.29], [6.99, 9.78, 1.79], [6.99, 9.78, 26.86], [4.99, 11.72, 27.37], [-3.0, 7.89, 2.37], [-1.0, 12.34, 3.03], [-3.0, 10.41, 3.71], [-1.0, 8.53, 4.29], [-2.99, 6.64, 4.94], [-0.99, 11.06, 5.56], [-2.99, 9.16, 6.2], [-0.99, 7.26, 6.83], [-2.99, 11.68, 7.45], [-0.98, 9.78, 8.08], [-2.99, 7.88, 8.72], [-0.99, 12.31, 9.34], [-2.99, 10.44, 9.96], [-1.0, 8.52, 10.58], [-2.98, 6.61, 11.26], [-0.97, 11.05, 11.91], [-2.99, 9.24, 12.45], [-0.83, 7.23, 13.0], [-2.98, 11.72, 14.36], [-0.91, 9.76, 14.32], [-0.84, 7.24, 15.64], [-2.99, 9.23, 16.2], [-0.98, 11.05, 16.74], [-2.98, 6.61, 17.39], [-1.0, 8.53, 18.07], [-2.99, 10.43, 18.69], [-0.99, 12.31, 19.31], [-2.99, 7.88, 19.93], [-0.99, 9.78, 20.57], [-2.99, 11.68, 21.2], [-1.0, 7.26, 21.83], [-2.99, 9.16, 22.45], [-1.0, 11.06, 23.09], [-2.99, 6.64, 23.72], [-1.0, 8.52, 24.36], [-2.99, 10.4, 24.94], [-1.0, 12.34, 25.62], [-2.99, 7.89, 26.28], [1.0, 1.57, 2.37], [2.99, 6.02, 3.03], [1.0, 4.09, 3.72], [3.0, 2.21, 4.29], [1.0, 0.32, 4.94], [3.0, 4.74, 5.56], [1.0, 2.84, 6.2], [3.0, 0.94, 6.82], [1.0, 5.37, 7.46], [3.0, 3.47, 8.08], [1.0, 1.57, 8.72], [3.01, 6.0, 9.34], [1.0, 4.1, 10.0], [3.02, 2.21, 10.58], [0.98, 0.28, 11.21], [2.99, 4.73, 11.91], [0.99, 2.87, 12.47], [2.86, 0.92, 13.01], [0.96, 5.43, 14.33], [2.93, 3.45, 14.32], [2.88, 0.93, 15.65], [0.99, 2.87, 16.18], [3.0, 4.73, 16.75], [0.99, 0.28, 17.43], [3.01, 2.21, 18.07], [1.0, 4.1, 18.66], [3.01, 5.99, 19.31], [1.01, 1.57, 19.93], [2.99, 3.47, 20.57], [1.0, 5.37, 21.19], [3.0, 0.94, 21.83], [1.0, 2.84, 22.45], [3.0, 4.74, 23.09], [1.0, 0.32, 23.72], [3.0, 2.21, 24.36], [1.0, 4.09, 24.94], [3.0, 6.02, 25.62], [1.0, 1.57, 26.28], [1.0, 7.89, 2.37], [3.0, 12.34, 3.03], [1.0, 10.41, 3.72], [3.0, 8.53, 4.29], [1.0, 6.63, 4.94], [3.0, 11.06, 5.56], [1.0, 9.16, 6.2], [3.0, 7.26, 6.82], [1.01, 11.68, 7.47], [3.01, 9.79, 8.09], [1.01, 7.89, 8.72], [3.01, 12.3, 9.36], [1.02, 10.41, 10.0], [3.02, 8.53, 10.59], [1.04, 6.6, 11.21], [3.04, 11.07, 11.96], [1.04, 9.18, 12.47], [2.98, 7.18, 13.03], [1.06, 11.75, 14.37], [2.97, 9.62, 14.32], [2.98, 7.18, 15.62], [1.03, 9.19, 16.18], [3.03, 11.07, 16.69], [1.03, 6.59, 17.44], [3.02, 8.53, 18.06], [1.01, 10.41, 18.66], [3.01, 12.3, 19.29], [1.01, 7.89, 19.94], [3.0, 9.79, 20.56], [1.01, 11.68, 21.19], [3.0, 7.26, 21.83], [1.0, 9.15, 22.46], [3.0, 11.06, 23.09], [1.0, 6.64, 23.72], [3.0, 8.52, 24.36], [1.0, 10.41, 24.94], [3.0, 12.34, 25.62], [1.0, 7.89, 26.28], [4.99, 7.89, 2.37], [6.99, 12.34, 3.03], [5.0, 10.41, 3.72], [7.0, 8.53, 4.29], [4.99, 6.64, 4.93], [7.0, 11.06, 5.56], [5.0, 9.15, 6.21], [7.0, 7.26, 6.82], [5.0, 11.68, 7.47], [6.99, 9.79, 8.09], [5.0, 7.88, 8.73], [7.0, 12.3, 9.36], [5.0, 10.42, 10.02], [6.99, 8.53, 10.59], [5.01, 6.59, 11.28], [6.98, 11.07, 11.96], [5.0, 9.12, 12.53], [7.03, 7.18, 13.04], [5.0, 11.45, 14.36], [7.04, 9.62, 14.33], [7.02, 7.19, 15.62], [5.0, 9.11, 16.13], [6.98, 11.06, 16.69], [5.0, 6.58, 17.37], [6.99, 8.53, 18.06], [5.0, 10.42, 18.63], [7.0, 12.3, 19.29], [5.0, 7.88, 19.92], [6.99, 9.78, 20.56], [5.0, 11.68, 21.19], [7.0, 7.26, 21.83], [5.0, 9.15, 22.45], [6.99, 11.06, 23.09], [5.0, 6.64, 23.72], [6.99, 8.52, 24.36], [5.0, 10.41, 24.94], [6.99, 12.34, 25.62], [4.99, 7.88, 26.28], [-2.97, 7.64, 14.31]], "top_of_the_easiest_route_A": [[-1.0, 7.19, 0.0], [-3.0, 9.24, 0.0], [-3.0, 11.72, 1.29], [-1.0, 9.78, 1.79], [-1.0, 9.78, 26.86], [-3.0, 11.72, 27.37], [3.0, 0.87, 0.0], [1.0, 2.93, 0.0], [1.0, 5.41, 1.29], [3.0, 3.46, 1.79], [3.0, 3.46, 26.86], [1.0, 5.41, 27.37], [3.0, 7.19, 0.0], [1.0, 9.24, 0.0], [1.0, 11.72, 1.29], [3.0, 9.78, 1.79], [3.0, 9.78, 26.86], [1.0, 11.72, 27.37], [6.99, 7.19, 0.0], [4.99, 9.24, 0.0], [4.99, 11.72, 1.29], [6.99, 9.78, 1.79], [6.99, 9.78, 26.86], [4.99, 11.72, 27.37], [-2.99, 7.88, 2.37], [-1.0, 12.33, 3.03], [-3.0, 10.39, 3.72], [-1.0, 8.51, 4.29], [-2.99, 6.61, 4.94], [-1.0, 11.03, 5.56], [-2.99, 9.13, 6.2], [-0.99, 7.22, 6.82], [-3.0, 11.65, 7.45], [-0.99, 9.74, 8.08], [-2.99, 7.83, 8.72], [-1.01, 12.25, 9.33], [-2.99, 10.38, 9.95], [-0.99, 8.47, 10.58], [-0.97, 10.99, 11.93], [-2.98, 9.23, 12.41], [-0.97, 7.12, 13.03], [-2.92, 11.82, 14.42], [-1.12, 9.57, 14.33], [-0.87, 7.23, 15.66], [-2.96, 9.33, 16.31], [-0.94, 11.09, 16.72], [-3.01, 6.7, 17.3], [-0.95, 8.58, 18.09], [-2.97, 10.49, 18.73], [-0.98, 12.34, 19.3], [-2.98, 7.92, 19.91], [-0.97, 9.82, 20.57], [-2.98, 11.72, 21.21], [-0.99, 7.28, 21.82], [-2.99, 9.18, 22.45], [-0.99, 11.08, 23.09], [-2.99, 6.66, 23.71], [-1.0, 8.54, 24.36], [-2.99, 10.42, 24.94], [-0.99, 12.35, 25.62], [-2.99, 7.89, 26.28], [0.99, 1.56, 2.37], [2.99, 6.01, 3.03], [1.0, 4.08, 3.71], [3.0, 2.19, 4.29], [1.0, 0.3, 4.93], [3.0, 4.72, 5.56], [0.99, 2.81, 6.2], [3.0, 0.91, 6.82], [1.0, 5.33, 7.47], [3.0, 3.44, 8.07], [1.01, 1.52, 8.71], [3.0, 5.94, 9.36], [1.01, 4.03, 10.02], [3.02, 2.16, 10.54], [0.95, 0.21, 11.17], [2.98, 4.66, 11.92], [1.08, 2.74, 12.56], [2.07, 0.92, 15.01], [0.99, 5.44, 14.4], [3.06, 3.48, 14.39], [4.67, 1.23, 14.42], [1.0, 3.01, 16.22], [3.01, 4.8, 16.78], [1.03, 0.38, 17.48], [3.01, 2.25, 18.04], [1.01, 4.16, 18.69], [3.02, 6.05, 19.31], [1.02, 1.62, 19.95], [3.01, 3.5, 20.56], [1.01, 5.4, 21.19], [3.01, 0.97, 21.82], [1.01, 2.87, 22.45], [3.0, 4.77, 23.08], [1.01, 0.34, 23.71], [3.0, 2.22, 24.36], [1.0, 4.11, 24.94], [3.0, 6.03, 25.62], [1.0, 1.58, 26.28], [1.0, 7.88, 2.37], [3.0, 12.33, 3.04], [1.0, 10.4, 3.72], [3.0, 8.51, 4.29], [1.0, 6.61, 4.94], [3.0, 11.03, 5.57], [1.0, 9.12, 6.2], [3.0, 7.23, 6.83], [1.0, 11.64, 7.46], [3.0, 9.74, 8.1], [1.0, 7.83, 8.72], [3.01, 12.25, 9.33], [1.01, 10.35, 10.0], [3.01, 8.46, 10.6], [1.01, 6.53, 11.26], [2.99, 10.96, 11.91], [0.98, 9.06, 12.51], [3.0, 7.13, 13.05], [0.81, 11.39, 14.2], [2.99, 9.62, 14.29], [3.01, 7.23, 15.63], [1.02, 9.2, 16.13], [3.0, 11.25, 16.54], [1.04, 6.63, 17.43], [3.02, 8.6, 18.04], [1.04, 10.47, 18.62], [3.03, 12.35, 19.27], [1.02, 7.93, 19.93], [3.01, 9.83, 20.55], [1.02, 11.72, 21.18], [3.01, 7.3, 21.83], [1.01, 9.18, 22.45], [3.01, 11.08, 23.08], [1.01, 6.66, 23.72], [3.0, 8.54, 24.37], [1.0, 10.42, 24.94], [3.0, 12.35, 25.62], [1.0, 7.89, 26.28], [4.99, 7.88, 2.37], [6.99, 12.33, 3.04], [4.99, 10.39, 3.72], [6.99, 8.51, 4.29], [5.0, 6.62, 4.93], [6.99, 11.03, 5.57], [5.0, 9.13, 6.21], [6.99, 7.23, 6.82], [5.0, 11.64, 7.46], [6.99, 9.74, 8.1], [5.0, 7.84, 8.74], [7.0, 12.25, 9.36], [5.0, 10.38, 10.03], [7.0, 8.48, 10.6], [5.01, 6.52, 11.29], [7.02, 10.97, 11.94], [5.02, 9.07, 12.52], [7.03, 7.14, 13.04], [5.15, 11.31, 14.35], [7.11, 9.57, 14.32], [7.1, 7.23, 15.64], [5.01, 9.14, 16.14], [6.97, 11.09, 16.72], [5.04, 6.62, 17.37], [6.99, 8.58, 18.08], [4.98, 10.48, 18.6], [6.98, 12.35, 19.27], [5.01, 7.93, 19.91], [6.99, 9.83, 20.56], [5.0, 11.72, 21.17], [7.0, 7.3, 21.83], [5.0, 9.19, 22.44], [6.99, 11.08, 23.08], [5.0, 6.66, 23.72], [7.0, 8.54, 24.36], [5.0, 10.42, 24.94], [6.99, 12.35, 25.62], [5.0, 7.89, 26.28], [-2.98, 6.56, 11.27], [-5.11, 7.02, 12.64]]}, "run_times": ["search for forms and paths on the learned potential PET-MAD, 38 runs (107 to 177 atoms): 1 to 2,471 s each on 8 vCPUs (AMD EPYC 9755).", "search for forms and paths on the learned potential PET-MAD, 2 runs (175 to 177 atoms): 13,670 to 14,247 s each on 16 vCPUs (AMD EPYC 9755).", "force constants on the learned potential PET-MAD, from which DFT's optimiser starts, 22 runs (175 to 177 atoms): 58 to 622 s each on 8 vCPUs (AMD EPYC 9755).", "r²SCAN relaxations of forms, paths and saddles in the DFT code, 31 runs (175 to 177 atoms): 10 to 135 s each on one H100.", "r²SCAN single point, with a search for lower electronic states, in the DFT code, 27 runs (107 to 177 atoms): 12 to 20 s each on one H100.", "PBEsol stresses of the perfect crystal, for its lattice, in the DFT code (1 atoms): 4 s on 16 vCPUs (AMD EPYC).", "PBEsol single point, with a search for lower electronic states, in the DFT code, 14 runs (107 to 177 atoms): 11 to 18 s each on one H100.", "RPBE stresses of the perfect crystal, for its lattice, in the DFT code (1 atoms): 4 s on 16 vCPUs (AMD EPYC).", "RPBE single point, with a search for lower electronic states, in the DFT code, 14 runs (107 to 177 atoms): 11 to 21 s each on one H100.", "r²SCAN single point, with a search for lower electronic states, in the DFT code (176 atoms): 13 s on one H200.", "PBEsol single point, with a search for lower electronic states, in the DFT code (176 atoms): 12 s on one H200.", "RPBE single point, with a search for lower electronic states, in the DFT code (176 atoms): 12 s on one H200.", "r²SCAN relaxations of forms, paths and saddles in the DFT code, 16 runs (107 to 109 atoms): 35 to 1,462 s each on 8 vCPUs (AMD EPYC 9755).", "r²SCAN single point, with a search for lower electronic states, in the DFT code (108 atoms): 95 s on 8 vCPUs (AMD EPYC).", "PBEsol single point, with a search for lower electronic states, in the DFT code (108 atoms): 39 s on 8 vCPUs (AMD EPYC).", "RPBE single point, with a search for lower electronic states, in the DFT code (108 atoms): 50 s on 8 vCPUs (AMD EPYC)."]}